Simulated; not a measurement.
{"formula": "PbCu3V2O8Cl2", "space_group": "Ibam", "property": "altermagnetism and spin splitting", "method": {"name": "r²SCAN+U (U = 3 eV on Cu and 1 eV on V)", "program": "dft", "known_error": "Its classing of a given order agreed with a second analysis for all 137 antiferromagnets in our tests, so it is as sure as the calculated order and structure."}, "notes": ["These values belong to the calculated collinear order, which may well not be the real one, and another order would have others.", "In the calculated order, spins are parallel out to 2.93 Å, and opposed in all of the Cu1–Cu2 pairs at 4.29 Å and in none of the Cu1–Cu1 pairs at 4.67 Å. An element's sites are numbered as they come in the structure. The real crystal's pattern can be another.", "The values leave out spin–orbit coupling.", "The remaining notes are on the crystal's structure and ground state.", "In our tests on ten oxides and oxychlorides of divalent Cu, the gap in r²SCAN with a U missed measured ones by 0.4 eV on average, and was from 1.0 too narrow to 0.4 too wide.", "r²SCAN+U can choose the wrong magnetic order, or give one to a crystal that really has none.", "Where Cu is beyond divalent, the gap and the moments can be false: r²SCAN with a U gave both to LaCuO₃, whose films are paramagnetic metals (Wang et al., arXiv:2504.07369, 2025)."], "caution": "Some of these results are doubtful; see the notes after them.", "values": {"is_altermagnet": false, "largest_spin_moment_within_a_sphere_μB": 0.72, "best_other_order_less_best_altermagnet_meV_per_magnetic_atom": -0.3}, "structure": {"cell": {"a": 8.964, "b": 11.103, "c": 9.344}, "sites": [["Pb", "4a", 0, 0, 0.25], ["Cu", "4d", 0.5, 0, 0], ["Cu", "8j", 0.2495, 0.3289, 0], ["V", "8g", 0, 0.2954, 0.25], ["O", "16k", 0.0975, 0.3889, 0.1344], ["O", "16k", 0.1139, 0.2019, 0.3427], ["Cl", "8j", 0.1884, 0.084, 0]], "relaxed_in": "r²SCAN+U (U = 3 eV on Cu and 1 eV on V)", "starting_structure": "a measured one from the Crystallography Open Database"}, "ground_state": {"method": "r²SCAN+U", "program": "dft", "energy_above_hull_meV_per_atom": 0, "magnetic_order": "antiferromagnetic"}, "notes_on_the_results": {"notes": ["It isn't an altermagnet, since a translation takes one spin's atoms to the other's, which makes the two spins' bands the same at every k-point. Of the orders that were searched, the best altermagnet lies within 0.5 meV per Cu of it, which is too close to rank. That compares the best order of each sort on the structure and k-points of the search's rougher runs, and so leaves out what each gains by relaxing.", "The remaining notes are on the crystal's structure and ground state.", "Learned potentials relaxed some other structures of this formula and put them higher, and DFT didn't calculate them, so one may still be lower."]}}